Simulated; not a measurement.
{"material": "amorphous Hf₀.₈Sc₀.₂O₁.₉ on 4H-SiC", "family": "amorphous insulators on GaN and silicon carbide", "design": {"channel": "4H-SiC", "host": "Hf", "guest": "Sc", "share": 0.2, "nitrogen": 0}, "what": "band alignment of amorphous Hf₀.₈Sc₀.₂O₁.₉ on 4H-SiC(0001)", "method": "The line-up is the mean of 10 stacks in r²SCAN, and the insulator's edges are the median of 6 vibrating cells in dielectric-dependent PBE0. All were quenched with the learned potential PET-MAD. The channel's edges are HSE06's, with spin–orbit coupling. The code is our DFT code, but for the channel's lattice and spin–orbit shift and the permittivity, which are VASP's. The interfaces are abrupt, with no interlayer. A stack has a gap if r²SCAN gives it over 0.3 eV at its one k-point. The others are averaged in, and the barriers are unsound if they are the majority. The optical permittivity is from r²SCAN in VASP.", "check_against_measurements": {"summary": "Barriers for holes were compared with 18 photoemission values from three groups, mostly of simple oxides on GaN. A change of insulator within one group's values was 0.63 eV off, against 1.03 eV for predicting no change, but among the metal oxides alone it was hardly better than predicting no change. Barriers for electrons failed the same check (1.6 eV off, no better than no change), and oxynitrides, the interface's own dipole and the other properties are unchecked.", "properties": {"barrier for holes": {"bar": "missed, with an error in a change of 0.63 eV, where 0.5 was allowed and predicting no change gives 1.03", "least_change_taken_as_resolved": "0.65 eV"}}, "failed": {"barrier for electrons": "an error in a change of 1.63 eV, against a bar of 0.50 and 1.60 for predicting no change"}}, "known_limit": "Against 12 measured cases on GaN and SiC, ten of this method's conduction edges were within about 0.8 eV, as often high as low. MgO's was about 3 eV too low, and that of an oxide of Al and Ti 1.5 eV too high. So a change in the barrier for electrons between insulators was no better than predicting none.", "caveats": ["By our own rule, a cell is partly crystallised if its cations' strongest Bragg peak is over half a perfect crystal's. Glassy ones have 0.15 to 0.4 of it, and some lie between.", "The hybrid's gaps of these glasses can miss those of real films by about 2 eV either way. Silica's is 9.9 eV against a measured 8.9 (Afanas'ev and Stesmans, 2000), and MgO's barriers on GaN are 2.3 eV for holes and 0.1 for electrons, against a measured 1.2 and 2.8 (Supardan and colleagues, 2019)."], "against_photoemission": "This very pair wasn't compared. In the check's HfO₂ on 4H-SiC, the insulator's conduction edge over the channel's valence edge is 0.23 eV above one group's measured value, and the barrier for holes is 0.57 eV above one group's measured value. This design may miss by another amount.", "percent_of_stacks_with_a_gap": 100.0, "channel_gap_ev": 3.137, "values": {"electron_barrier_ev": 0.896, "hole_barrier_ev": 2.198, "insulator_gap_ev": 6.232, "density_g_cm3": 7.743, "optical_permittivity": 3.948}, "standard_errors_of_sampling": {"electron_barrier_ev": 0.092, "hole_barrier_ev": 0.098, "insulator_gap_ev": 0.119, "density_g_cm3": 0.139, "optical_permittivity": 0.07}, "partly_crystallised_but_counted_with_the_rest": {"stacks": "1 of 10", "cells_of_the_glass": "0 of 6"}, "definitions": "The barrier for holes is the channel's valence edge less the insulator's, and that for electrons is the insulator's conduction edge less the channel's. By our own rule, the glass's valence edge passes over one filled level for every 20 anions, which in oxides usually puts it 0.2 to 0.7 eV under the highest, and with nitrogen can put it further. Its conduction edge passes over up to as many empty levels that are spread over fewer than ten atoms.", "run_times": ["r²SCAN and HSE06 on the channel's crystal in our DFT code (8 atoms): 8 s on 16 vCPUs (Intel Xeon).", "melt, quench and vibrations of the glass with PET-MAD, 6 runs (87 atoms): 2,039 to 2,196 s each on 4 vCPUs (AMD EPYC).", "r²SCAN relaxation of the glass in our DFT code, 6 runs (87 atoms): 123 to 295 s each on 16 vCPUs (AMD EPYC, Intel Xeon).", "levels of the glass in our DFT code, once with HSE06 and twice with dielectric-dependent PBE0, 6 runs (87 atoms): 292 to 955 s each on 16 vCPUs (AMD EPYC, Intel Xeon).", "melt and quench of the insulator on the channel with PET-MAD, 10 runs (267 atoms): 699 to 1,889 s each on 16 vCPUs (AMD EPYC, Intel Xeon).", "r²SCAN relaxation of the stack in our DFT code, 10 runs (363 atoms): 223 to 394 s each on 16 vCPUs (AMD EPYC, Intel Xeon)."]}